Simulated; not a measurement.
{"fragment": "CH3CH2O", "formula": "C2H5O", "covered_by": "(MeCp)*, 3 in the cell, or 1.9 a nm²", "abbreviations": {"MeCp": "methylcyclopentadienyl, C6H7"}, "face": "Rh(111)", "about": "Part of a network of reactions for the thermal atomic layer deposition of Rh on itself. The slab was cut from the crystal at rev-vdW-DF2's lattice (a = 3.811 Å), and is 6.6 Å thick, with its lowest 50% of atoms held. In rev-vdW-DF2's tests of this slab with Cl, CO and an adatom, a finer k-mesh than the energies' moved an energy of adsorption by up to 0.01 eV (0.6%), a wider cell (where the site was the same) by 0.04 eV (2.1%), and more held layers by 0.06 eV (3.0%), where the percentages are of those energies' mean size. The clean slab has no moment in rev-vdW-DF2, but r²SCAN+rVV10 has a magnetic state that is 3 meV an atom lower, which isn't used.", "method": "Plane-wave PAW DFT in our DFT code. rev-vdW-DF2 made the structures and vibrations, from starts that learned potentials proposed, and r²SCAN+rVV10, optB88-vdW and RPBE are single points on those structures. optB88-vdW is close kin to rev-vdW-DF2, so their agreement shows little. RPBE has no dispersion, so it binds large fragments too weakly, to the slab and to each other. A star marks what is adsorbed. Energies are electronic, with no zero-point energy unless they say so. PET-MAD ran with D3 dispersion. The slab is Rh100, with its lowest 50 atoms held, in a cell of 1.57 nm² by 25 Å, with a dipole correction. Its k-mesh is 2×2 shifted for structures and 3×3 for energies, which are extrapolated from a Gaussian smearing of 0.2 eV. Each energy had a search for lower electronic states. rev-vdW-DF2's also tested for a magnet, and the other methods have spin only where it found one. In a bond or a structure the slab's atoms are marked (s) and the layer's (l), and z is from the slab's highest atom under the layer alone. Atoms count as bonded within 1.22 times the sum of their covalent radii plus 0.1 Å, and hollows of different stacking aren't told apart. Wavenumbers are with the slab held still, so by the reduced mass the stretch of a bond to one of its atoms is too low, by up to about half where that atom is much the lighter. The layer is held still too, so the stretch of a heavy atom's bond to one of its light atoms can be several times too low. The layer's copies are spectators, and whatever the equation names is added to them. Every structure has that same count, which stay whole on the slab but are arranged anew, and its energy is taken against the layer alone, as its own search arranged it, which needn't be the lowest way. What is added can squeeze the spectators into the rest of a small cell, which can cost more than on a wide face at this coverage. Only a metal atom that is added, bare or in a complex, may bond to spectators, and not if one of its ligands is their like. Any other bond to one counts as another species, and so as another step. Whether such a layer would form, or last at a process's temperature, isn't tested here.", "the_layer_alone_in_rev-vdW-DF2": {"copies_by_their_bonds": {"C to 1 Rh (×5)": 3}}, "known_errors": ["Against 9 binding energies of H, O and small molecules on Ru, Rh and Ir, derived from measurements, the mean absolute error was 0.33 eV (29% of the mean size) in rev-vdW-DF2, 0.49 (43%) in r²SCAN+rVV10, 0.33 (29%) in optB88-vdW and 0.29 (25%) in RPBE. In rev-vdW-DF2, all of them were too strong. RPBE's error is mostly that of NH₃ and two alkanes, which it binds too weakly or not at all. In rev-vdW-DF2, 7 differences between them of over 0.2 eV (0.61 on average) were 25% off, and 100% had the right sign. So rev-vdW-DF2 missed our pass mark (0.2 eV and 25%, with differences under 50% off and 85% right in sign). Trends between faces are barely tested. No measured case had a halogen, a precursor or a large ligand, or was on Mo or a compound.", "That check is of clean faces. Among spectators only two values were checked, water's binding among O on Ru and CO's barrier to burning among O on Rh (with 0.44 of a layer, against the measured 0.5), and the mean absolute error was 0.18 eV (20% of the mean size) in rev-vdW-DF2, 0.33 (37%) in r²SCAN+rVV10, 0.18 (21%) in optB88-vdW and 0.27 (30%) in RPBE. These are too few for a pass.", "A lower arrangement may exist. A fragment that is no step's reactant has seldom had such a start.", "Of 161 random states and tops on covered faces, a search twice as long from another seed found one lower by over 0.1 eV for 29 (18%), by 1.12 eV at most, and only a higher one for 25. It found one for 1 of the 2 that had none.", "In 14 random cases with no spin in the narrower cells, VASP's r²SCAN+rVV10 gave the saddles' heights over their two ends within 0.008 eV of this program's on average (1.0% of their mean size), and 0.04 eV at worst."], "search": "The learned potential PET-MAD relaxed 73 starts, and then 32 changes to the lowest. Some were set aside, as it bonded to a spectator (2 starts). Another learned potential relaxed the lowest again. DFT relaxed 4 of the proposed structures.", "reaction": "2 CH4(g) + H2O(g) → CH3CH2O* + 2.5 H2(g)", "its_energy_eV": {"covered": {"rev-vdW-DF2": 1.37, "r²SCAN+rVV10": 1.38, "optB88-vdW": 1.23, "RPBE": 2.71, "range": "1.48 eV, 88% of their mean size (0.15 eV without RPBE)", "signs": "agree"}, "clean": {"rev-vdW-DF2": 1.19, "r²SCAN+rVV10": 1.19, "optB88-vdW": 1.1, "RPBE": 2.33}}, "rise_from_the_clean_face_eV": {"rev-vdW-DF2": 0.17, "r²SCAN+rVV10": 0.19, "optB88-vdW": 0.13, "RPBE": 0.38, "range": "0.25 eV, 115% of their mean size (0.06 eV without RPBE)", "signs": "agree"}, "in_rev-vdW-DF2": {"bonded": "O to 3 Rh", "bonded_on_the_clean_face": "O to 3 Rh", "bonds_to_the_slab_Å": {"O8–Rh(s)": [2.13, 2.15, 2.22]}, "own_bonds_Å": {"C1–H2": 1.1, "C1–H3": 1.1, "C1–H4": 1.1, "C1–C5": 1.52, "C5–H6": 1.11, "C5–H7": 1.1, "C5–O8": 1.43}, "bader_charge_e": -0.46, "bader_charges_e": {"C1": 0.02, "H2": -0.0, "H3": -0.01, "H4": 0.01, "C5": 0.5, "H6": -0.0, "H7": 0.01, "O8": -0.99}, "work_function_eV": {"the_layer_alone": 3.85, "with_it": 3.72}, "wavenumbers_cm-1": "62 70 108 182 211 262 318 483 788 861 1002 1068 1118 1241 1317 1346 1416 1427 1444 2893 2925 2929 2995 3004", "to_the_nearest_spectators_Å": ["H6–H(l) 2.28", "H4–H(l) 2.59", "H3–H(l) 2.70"], "structure_Å": "C1 0.00 0.00 3.22; H2 -0.06 0.11 4.32; H3 -0.09 -1.07 2.96; H4 -0.85 0.53 2.76; C5 1.31 0.57 2.71; H6 2.17 0.05 3.17; H7 1.39 1.65 2.93; O8 1.41 0.41 1.29; Rh(s) 1.41 -1.23 -0.21; Rh(s) 0.06 1.13 -0.18; Rh(s) 2.80 1.13 -0.18; H(l) 4.14 -0.85 2.45; H(l) -3.43 0.72 2.66; H(l) -1.06 -3.51 2.34"}, "notes": ["Some of the clean face's values are from a cell of another width."], "run_times": ["a search for a fragment's layers with the learned potential PET-MAD (191 atoms): 3,828 s on 16 vCPUs (AMD EPYC).", "anneals by molecular dynamics, and relaxations with a learned potential, and not DFT (139 atoms): 109 s on one shared H100.", "relaxations with a learned potential, and not DFT, 2 runs (139 to 147 atoms): 2 s each on one shared H100.", "rev-vdW-DF2 relaxation of a slab in our DFT code, 8 runs (139 to 147 atoms): 261 to 1,034 s each on 16 vCPUs (AMD EPYC, Intel Xeon).", "a run of our DFT code that needed more memory (139 atoms): 1,418 s on 16 vCPUs (AMD EPYC).", "rev-vdW-DF2 single point on a slab in our DFT code, with a search for lower electronic states (139 atoms): 635 s on 32 vCPUs (AMD EPYC).", "a search for a fragment's poses with the learned potential PET-MAD (108 atoms): 665 s on 16 vCPUs (Intel Xeon).", "a search for a fragment's poses among spectators with the learned potential PET-MAD (147 atoms): 509 s on 16 vCPUs (AMD EPYC).", "rev-vdW-DF2 single point on a slab in our DFT code, with a search for lower electronic states, 4 runs (139 to 147 atoms): 92 to 2,548 s each on 16 vCPUs (AMD EPYC, Intel Xeon).", "r²SCAN+rVV10 single point on a slab in our DFT code, with a search for lower electronic states, 2 runs (139 to 147 atoms): 418 to 1,041 s each on 16 vCPUs (AMD EPYC, Intel Xeon).", "optB88-vdW single point on a slab in our DFT code, with a search for lower electronic states, 2 runs (139 to 147 atoms): 314 to 456 s each on 16 vCPUs (Intel Xeon).", "RPBE single point on a slab in our DFT code, with a search for lower electronic states, 2 runs (139 to 147 atoms): 108 to 117 s each on 16 vCPUs (AMD EPYC, Intel Xeon).", "rev-vdW-DF2 force constants of an adsorbate by finite differences in our DFT code, 2 runs (147 atoms): 1,473 to 2,999 s each on 16 vCPUs (Intel Xeon)."]}